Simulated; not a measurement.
{"formula": "BaMg4Ag2Zn", "space_group": "R-3m", "property": "magnetic ground state among collinear orders", "method": {"name": "r²SCAN", "program": "dft", "known_error": "On metals with no moment on V to Ni or in an f shell in our tests, it told rightly whether a magnet has a net moment or is an antiferromagnet in 4 of 7, gave moments to 7 of 18 that have no magnetic order, and made weak magnets' moments several times too large. Its competing phases and elements may have used any of our builds. Put on one zero, their energies agreed within 0.13 meV per atom in nine of ten, but about one magnetic run in fifty ended in another state."}, "notes": ["The moments are spins alone, and a site's is that within a sphere whose radius is about 0.4 of its atom's shortest bond.", "A label such as Mg2 counts that element's sites, in the structure's order."], "caution": "Some of these results are doubtful; see the notes after them.", "values": {"magnetic_order": "antiferromagnetic", "kind_of_order_is_decided_in_this_method": true, "net_moment_μB_per_formula_unit": 0.0, "site_moments_μB": {"Ba": [0.12, -0.12], "Mg2": [0.03, -0.03]}, "list_of_orders": [{"order": "the ground state's order", "energy_meV_per_magnetic_atom": -28}, {"order": "parallel spins", "energy_meV_per_magnetic_atom": -8.9}, {"order": "no moments", "energy_meV_per_magnetic_atom": 0}]}, "structure": {"cell": {"a": 4.652, "c": 31.376}, "sites": [["Ba", "3a", 0, 0, 0], ["Mg", "6c", 0, 0, 0.1372], ["Mg", "6c", 0, 0, 0.4141], ["Ag", "6c", 0, 0, 0.2336], ["Zn", "3b", 0, 0, 0.5]], "relaxed_in": "r²SCAN", "starting_structure": "a calculated one from the Alexandria database"}, "ground_state": {"method": "r²SCAN", "program": "dft", "energy_above_hull_meV_per_atom": 91}, "notes_on_the_results": {"notes": ["By their coarse meshes of k-points, the list's energies can be several meV off.", "Spins are parallel out to 9.30 Å, and opposed in all of the Ba–Ba pairs at 10.80 Å and in all at 11.76 Å. The spins form alternating (001) layers, 10.5 Å apart. Only some starts reach its moments, and DFT often gives such a metal moments that the real one lacks, so this one's may not be real.", "This is the lowest state found from six collinear starts. The list's distances and energies, per Ba, are from rougher runs with fewer k-points, on the structure relaxed from parallel spins. With the full k-points, and relaxed only where that promised a gain, this state lies 23 meV per Ba below the state without moments. Relaxing this order promised next to no gain, so its structure is the one to which the parallel start relaxed."]}}